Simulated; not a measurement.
{"formula": "K2AgCaF6", "space_group": "P4/mmm", "property": "relaxed structure and formation energy", "method": {"name": "r²SCAN", "program": "dft", "known_error": "On oxides and halides in our tests, it missed measured formation enthalpies by 0.07 eV per atom and volumes by 1% on average. Its competing phases and elements may have used any of our builds. Put on one zero, their energies agreed within 0.13 meV per atom in nine of ten, but about one magnetic run in fifty ended in another state."}, "notes": ["A learned potential took the relaxation's first steps, and DFT finished it. No distortion of lower symmetry was looked for, except any that an order of spins or orbitals brings, so the crystal may be unstable against one.", "The hull is built from a list of measured and predicted phases of these elements, in the same method. Most of those were relaxed by a learned potential and then loosely by DFT, which in a few left the potential's cell as it was.", "In our tests the cohesive energies of 22 transition metals missed by 0.4 eV per atom on average, and a compound carries its elements' errors in proportion.", "The states at the Fermi level are averaged over about 0.1 eV.", "A label such as F1 counts that element's sites, in the structure's order.", "The formation energy is relative to bcc K, fcc Ag, fcc Ca and F₂ molecules.", "Our list of phases has no other structure of this formula, so none was compared.", "Without a U, r²SCAN can turn an insulating oxide or halide with moments into a metal.", "r²SCAN can give a metal moments that are too large, or that the real one lacks, and can choose the wrong order."], "caution": "Some of these results are doubtful; see the notes after them.", "structure": {"cell": {"a": 4.395, "c": 8.68}, "sites": [["K", "2g", 0, 0, 0.2354], ["Ag", "1c", 0.5, 0.5, 0], ["Ca", "1d", 0.5, 0.5, 0.5], ["F", "2e", 0, 0.5, 0.5], ["F", "2f", 0, 0.5, 0], ["F", "2h", 0.5, 0.5, 0.2449]], "relaxed_in": "r²SCAN", "before_relaxation": {"source": "a calculated one from the Alexandria database", "space_group": "P4/mmm", "cell": {"a": 4.442, "c": 8.897}, "sites": [["K", "2g", 0, 0, 0.2402], ["Ag", "1c", 0.5, 0.5, 0], ["Ca", "1d", 0.5, 0.5, 0.5], ["F", "2e", 0, 0.5, 0.5], ["F", "2f", 0, 0.5, 0], ["F", "2h", 0.5, 0.5, 0.2477]]}}, "values": {"formation_energy_eV_per_atom": -2.847, "energy_above_hull_meV_per_atom": 41, "cohesive_energy_eV_per_atom": 4.04, "band_gap_eV": 0.0, "states_at_fermi_level_per_eV_per_atom": 0.11, "unenhanced_sommerfeld_coefficient_mJ_per_K2_per_mol_of_atoms": 0.26, "density_g_per_cm3": 3.37, "volume_Å3_per_atom": 16.77, "magnetic_order": "antiferromagnetic", "kind_of_order_is_decided_in_this_method": false, "net_moment_μB_per_formula_unit": 0.0, "dimensions_of_bonding": 3, "is_polar": false, "nearest_neighbours_Å": {"Ag–F": 2.13, "Ca–F": 2.2, "K–F": 3.0}, "neighbours": {"K": "12 F (4 at 3.00, 4 at 3.11 and 4 at 3.18 Å) [KF₁₂ cuboctahedron]", "Ag": "6 F (2 at 2.13 and 4 at 2.20 Å) [AgF₆ octahedron]", "Ca": "6 F (4 at 2.20 and 2 at 2.21 Å) [CaF₆ octahedron]", "F1": "2 Ca at 2.20 Å (180° apart) and 4 K at 3.18 Å", "F2": "2 Ag at 2.20 Å (180° apart) and 4 K at 3.00 Å", "F3": "1 Ag at 2.13 Å, 1 Ca at 2.21 Å and 4 K at 3.11 Å"}, "shortest_distances_of_other_pairs_Å": {"K–Ag": 3.72, "K–Ca": 3.86}, "lowest_mixture_of_other_formulas": [{"formula": "K2AgF4", "space_group": "P2_1/c", "share_of_atoms": 0.7, "formation_energy_eV_per_atom": -2.307, "structure_is_from": "the Materials Project"}, {"formula": "CaF2", "space_group": "Fm-3m", "share_of_atoms": 0.3, "formation_energy_eV_per_atom": -4.245, "structure_is_from": "the Materials Project"}], "energy_above_that_mixture_meV_per_atom": 41}, "notes_on_the_results": {"notes": ["Through its 6 F, Ag shares corners with 4 Ag (Ag–F–Ag 180°) and 2 Ca. Through its 6 F, Ca shares corners with 2 Ag and 4 Ca (Ca–F–Ca 180°). That count leaves out K.", "The magnetic order is undecided, since the lowest states are too close to rank with confidence.", "Its electrons could fill whole bands, but these overlap the next by at least 1.13 eV."]}, "run_times": {"relaxation_and_ground_state": ["The learned potential PET-MAD, first guess at the structure, which DFT may not use (10 atoms): 12 s on 4 vCPUs (AMD EPYC).", "r²SCAN single point, 10 runs: from 10 s (10 atoms, 192 k-points, light settings) to 42 s (10 atoms, 512 k-points, spin-polarised) on 4 vCPUs (Intel Xeon), summing to 4.0 min.", "r²SCAN single point, 6 runs (spin-polarised): from 13 s (20 atoms, 96 k-points, light settings) to 38 s (40 atoms, 48 k-points, light settings) on 16 vCPUs, summing to 2.3 min.", "r²SCAN relaxation, 2 runs (spin-polarised): 19 s (10 atoms, 216 k-points, 8 steps) and 89 s (40 atoms, 72 k-points, 5 steps) on 16 vCPUs (Intel Xeon).", "r²SCAN single point with band energies (20 atoms, 256 k-points, bands at 100 k-points, spin-polarised): 25 s on 16 vCPUs (AMD EPYC).", "Together these used 90 vCPU-minutes."]}}